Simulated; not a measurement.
{"formula": "Rb2Mn(SeO4)2·6H2O", "space_group": "P2_1/c", "property": "magnetic ground state among collinear orders", "method": {"name": "r²SCAN+U (U = 1.7 eV on Mn)", "program": "dft", "known_error": "On oxides and halides with a U in our tests, it told rightly whether a magnet has a net moment or is an antiferromagnet in 158 of 184, missed measured ordered moments by 0.3 μB on average, and gave an order to 10 of 11 that really have none. Its competing phases and elements may have used any of our builds. Put on one zero, their energies agreed within 0.13 meV per atom in nine of ten, but about one magnetic run in fifty ended in another state."}, "notes": ["The moments are spins alone, and a site's is that within a sphere whose radius is about 0.4 of its atom's shortest bond.", "In our tests on oxides of divalent Mn or Ni, the gap in r²SCAN with a U was mostly too narrow, by up to 1.8 eV."], "caution": "Some of these results are doubtful; see the notes after them.", "structure": {"cell": {"a": 6.392, "b": 12.702, "c": 9.399, "beta": 104.88}, "sites": [["Rb", "4e", 0.3427, 0.156, 0.6361], ["Mn", "2a", 0, 0, 0], ["H", "4e", 0.0082, 0.6884, 0.6518], ["H", "4e", 0.0749, 0.5996, 0.7718], ["H", "4e", 0.0994, 0.1265, 0.2492], ["H", "4e", 0.3203, 0.0908, 0.2167], ["H", "4e", 0.3347, 0.643, 0.5244], ["H", "4e", 0.345, 0.5615, 0.4014], ["Se", "4e", 0.2713, 0.6357, 0.093], ["O", "4e", 0.0217, 0.1151, 0.826], ["O", "4e", 0.0397, 0.678, 0.12], ["O", "4e", 0.1706, 0.1126, 0.1704], ["O", "4e", 0.2293, 0.5661, 0.9411], ["O", "4e", 0.3017, 0.5695, 0.4938], ["O", "4e", 0.3997, 0.5605, 0.2315], ["O", "4e", 0.4294, 0.7368, 0.0847]], "relaxed_in": "r²SCAN+U (U = 1.7 eV on Mn)", "starting_structure": "a measured one from the Crystallography Open Database"}, "values": {"magnetic_order": "ferromagnetic", "kind_of_order_is_decided_in_this_method": false, "net_moment_μB_per_formula_unit": 5.0, "magnetisation_T": 0.16, "site_moments_μB": {"Mn": 4.27}}, "ground_state": {"method": "r²SCAN+U", "program": "dft", "energy_above_hull_meV_per_atom": 0}, "notes_on_the_results": {"notes": ["The lowest orders that were compared lie within 1 meV per magnetic atom of each other, so in this method the crystal would order only below about 10 K, if at all, unless other pairs of spins couple more strongly.", "The magnetic order is undecided, since the lowest states are too close to rank with confidence. One of them has opposed spins and no net moment, and the values are for another.", "This is the lowest state found from six collinear starts. With the full k-points, and relaxed only where that promised a gain, the best other state, in which the share of Mn–Mn pairs that are opposed is none at 6.39 Å and all at 7.90 Å, lies within 0.1 meV per Mn of it."]}}